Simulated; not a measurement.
{"formula": "SrPd3Si", "space_group": "P4/nmm", "property": "plasma frequency and Fermi velocity", "method": {"name": "r²SCAN", "program": "The DFT code and BoltzTraP2 26.3.1", "known_error": "In our tests on 28 metals, its plasma frequencies missed the measured ones by 13% in the median and were mostly too high, most of all in the magnets Fe and FeSn, at 1.7 and 2.6 times the measured."}, "notes": ["BoltzTraP2 interpolated the bands from 273 irreducible k-points. The sums over the Fermi surface are at 300 K, without spin–orbit coupling. The plasma frequency is Drude's, unscreened. All electrons are taken to have one mean free path λ, which isn't calculated. Correlations that make electrons heavier are left out."], "caution": "The crystal's structure or ground state is in some doubt; see the notes after the results.", "structure": {"origin_choice": 2, "cell": {"a": 5.983, "c": 5.283}, "sites": [["Sr", "2a", 0.75, 0.25, 0], ["Pd", "2c", 0.25, 0.25, 0.1578], ["Pd", "4e", 0, 0, 0.5], ["Si", "2c", 0.25, 0.25, 0.7213]], "relaxed_in": "r²SCAN", "starting_structure": "a calculated one, made by putting other elements into a structure from the Materials Project or the Crystallography Open Database and relaxing it with the learned potential PET-OMat"}, "values": {"plasma_frequency_eV": 3.53, "rms_fermi_velocity_1e5_m_per_s": 5.33, "resistivity_times_mean_free_path_1e-16_ohm_m2": 22.5, "lowest_plasma_frequency_eV": 3.22, "highest_plasma_frequency_eV": 4.08, "resistivity_times_mean_free_path_along_best_axis_1e-16_ohm_m2": 17.5, "resistivity_times_mean_free_path_along_worst_axis_1e-16_ohm_m2": 26.3}, "ground_state": {"method": "r²SCAN", "program": "dft", "energy_above_hull_meV_per_atom": 50, "magnetic_order": "none"}, "notes_on_the_results": {"notes": ["The plasma frequency is 3.22 eV in the ab plane and 4.08 along c, with a root mean square of 3.53. On their own k-mesh, these sums have 0.32 states per eV and atom at the Fermi level.", "The resistivity times λ is 26.3 × 10⁻¹⁶ Ω m² in the ab plane and 17.5 along c, with a harmonic mean of 22.5.", "The remaining notes are on the crystal's structure and ground state.", "The crystal lies 50 meV per atom above another structure of this formula, one built by analogy with a form of SrPd₃P, in space group P4mm."]}, "run_times": {"this_property": ["r²SCAN single point with band energies (10 atoms, 250 k-points, bands at 54 k-points): 18 s on 4 vCPUs (AMD EPYC).", "r²SCAN single point with band energies, 4 runs (10 atoms, 250 k-points): from 9 s to 14 s (both of those: bands at 320 k-points) on 16 vCPUs (AMD EPYC), summing to 44 s.", "BoltzTraP2, band interpolation and Boltzmann transport, 3 runs (10 atoms, 6 bands): from 5 s (273 irreducible k-points) to 6 s (120 irreducible k-points) on 4 vCPUs (AMD EPYC), summing to 17 s.", "Together these used 14 vCPU-minutes."]}}